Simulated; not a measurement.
{"formula": "Ag2Te", "space_group": "P2_12_12_1", "property": "relaxed structure and formation energy", "method": {"name": "r²SCAN", "program": "dft", "known_error": "On compounds other than oxides and halides in our tests, it missed measured formation enthalpies by 0.06 eV per atom and volumes by 1.6% on average. Its competing phases and elements may have used any of our builds. Put on one zero, their energies agreed within 0.13 meV per atom in nine of ten, but about one magnetic run in fifty ended in another state."}, "notes": ["A learned potential took the relaxation's first steps, and DFT finished it. No distortion of lower symmetry was looked for, except any that an order of spins or orbitals brings, so the crystal may be unstable against one.", "The values with spin–orbit coupling rest on a further run, with no atom moved. All the others leave it out.", "The hull is built from a list of measured and predicted phases of these elements, in the same method. Most of those were relaxed by a learned potential and then loosely by DFT, which in a few left the potential's cell as it was.", "In our tests the cohesive energies of 22 transition metals missed by 0.4 eV per atom on average, and a compound carries its elements' errors in proportion.", "A label such as Ag1 counts that element's sites, in the structure's order.", "The formation energy is relative to fcc Ag and trigonal Te.", "r²SCAN puts Cu's and Ag's filled d levels too high, so such a compound's gap is typically 0.6 to 1.1 eV too narrow, and can close."], "caution": "Some of these results are doubtful; see the notes after them.", "values": {"formation_energy_eV_per_atom": -0.095, "energy_above_hull_meV_per_atom": 8, "cohesive_energy_eV_per_atom": 2.76, "band_gap_eV": 0.0, "states_at_fermi_level_per_eV_per_atom": 0.013, "unenhanced_sommerfeld_coefficient_mJ_per_K2_per_mol_of_atoms": 0.03, "density_g_per_cm3": 8.22, "volume_Å3_per_atom": 23.12, "magnetic_order": "none", "formation_energy_with_spin_orbit_eV_per_atom": -0.09, "band_gap_with_spin_orbit_eV": 0.0, "states_at_fermi_level_with_spin_orbit_per_eV_per_atom": 0.009, "dimensions_of_bonding": 3, "is_polar": false, "nearest_neighbours_Å": {"Ag–Te": 2.84}, "neighbours": {"Ag1": "4 Te at 2.84 to 3.17 Å and 6 Ag at 2.88 to 3.02 Å", "Ag2": "4 Te at 2.85 to 3.05 Å and 4 Ag (1 at 2.88, 1 at 2.90 and 2 at 3.02 Å)", "Te": "8 Ag at 2.84 to 3.17 Å"}, "lowest_mixture_of_other_formulas": [{"formula": "AgTe", "space_group": "Pnma", "share_of_atoms": 0.667, "formation_energy_eV_per_atom": -0.069, "structure_is_from": "the Materials Project"}, {"formula": "Ag", "share_of_atoms": 0.333}], "energy_above_that_mixture_meV_per_atom": -50}, "measured": ["Measured on Ag2Te (P21/c): band gap 0.06 eV.", "Measured on Ag2Te (P21/c): band gap 0.06 eV (bulk).", "Measured on Ag2Te (P21/c): cohesive energy 2.82 eV per atom (heats of formation).", "Measured on Ag2Te (hessite, orthorhombic, P21/c): density 8.35 g/cm³ (calculated from X-ray cell).", "Measured on Ag2Te (hessite, P21/c): density 8.4 g/cm³ (calculated from X-ray cell).", "Measured on Ag2Te (α, monoclinic, P21/c): density 8.41 g/cm³.", "Measured on Ag2Te (P21/c): formation enthalpy -37.3 kJ/mol.", "Measured on Ag2Te (monoclinic, P21/c): formation enthalpy -36 kJ/mol, or -0.124 eV/atom (298 K).", "Measured on Ag2Te (P21/c): volume 22.58 Å³/atom (295 K, diffraction).", "Measured on Ag2Te (P21/c): volume 22.56 Å³/atom (297 K, diffraction)."], "structure": {"cell": {"a": 4.503, "b": 7.761, "c": 7.94}, "sites": [["Ag", "4a", 0.1175, 0.1689, 0.0971], ["Ag", "4a", 0.1177, 0.1386, 0.7329], ["Te", "4a", 0.1021, 0.5352, 0.088]], "relaxed_in": "r²SCAN", "before_relaxation": {"source": "a calculated one from the Alexandria database", "space_group": "P2_12_12_1", "cell": {"a": 4.539, "b": 7.814, "c": 7.974}, "sites": [["Ag", "4a", 0.1134, 0.1682, 0.0971], ["Ag", "4a", 0.1162, 0.1395, 0.731], ["Te", "4a", 0.1035, 0.535, 0.0885]]}}, "notes_on_the_results": {"notes": ["The states at the Fermi level are averaged over about 0.1 eV. The mesh of k-points doesn't resolve so few, so they and the Sommerfeld coefficient are only rough.", "Through its 4 Te, Ag1 shares edges with 6 Ag, and corners with 16 Ag (Ag–Te–Ag 62 to 154°). Through its 4 Te, Ag2 shares edges with 4 Ag, and corners with 20 Ag (Ag–Te–Ag 62 to 154°).", "The crystal lies 8 meV per atom above another structure of this formula, one from our own calculations in space group P2_1/c. That structure has a formation energy of −0.103 eV per atom and 24.8 Å³ per atom, and is listed with 12 atoms in its primitive cell. On its own mesh of k-points, that structure's gap is 0.4 eV in r²SCAN (a full calculation, which looks between those k-points, may find it up to 1 eV narrower, or closed).", "Another structure of this formula, a measured one (COD 2001429) in space group P2_1/c, lies 2 meV per atom above the crystal, which counts as a tie, and has nearly the same volume.", "No lower state came from starting with parallel spins.", "It has no gap, as the valence and conduction bands overlap, by at least 0.20 eV.", "With spin–orbit coupling it has no gap, as the valence and conduction bands overlap by at least 0.22 eV. Without it there is none, as they overlap by at least 0.20 eV. The two overlaps come from different k-points, so a change in them needn't all be the coupling's."]}, "run_times": {"relaxation_and_ground_state": ["The learned potential PET-MAD, first guess at the structure, which DFT may not use (12 atoms): 13 s on 4 vCPUs (AMD EPYC).", "r²SCAN single point, 4 runs (12 atoms): from 16 s (128 k-points, light settings) to 33 s (128 k-points, spin-polarised, light settings) on 4 vCPUs (AMD EPYC), summing to 1.7 min.", "r²SCAN single point (12 atoms, 320 k-points): 13 s on 16 vCPUs (AMD EPYC).", "r²SCAN relaxation (12 atoms, 144 k-points, 5 steps): 18 s on 16 vCPUs (AMD EPYC).", "r²SCAN single point with band energies, 2 runs (12 atoms, 160 k-points): 24 s (bands at 141 k-points) and 48 s (bands at 499 k-points) on 16 vCPUs (AMD EPYC).", "r²SCAN single point with band energies, 2 runs (12 atoms, 160 k-points): 28 s (bands at 18 k-points) and 33 s (bands at 16 k-points) on 4 vCPUs (AMD EPYC).", "r²SCAN single point with density of states (12 atoms, 72 k-points, 576-point k-mesh for the density of states): 18 s on 16 vCPUs (AMD EPYC).", "r²SCAN+SOC single point with density of states (12 atoms, 72 k-points, 576-point k-mesh for the density of states): 67 s on 16 vCPUs (AMD EPYC).", "r²SCAN+SOC single point with band energies (12 atoms, 72 k-points, bands at 16 k-points): 35 s on 16 vCPUs (AMD EPYC).", "Together these used 71 vCPU-minutes."]}}